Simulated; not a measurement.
{"film": "amorphous In–Ga–Zn oxide (In:Ga:Zn = 3:1:2)", "defect": "an oxygen vacancy", "method": "Plane-wave PAW DFT in VASP 6.6.1, with the potentials In_d, Ga_d_GW, Zn, O and H, at 450 eV, in a periodic amorphous cell of about 72 metal atoms, made self-consistent at the one k-point (¼, ¼, ¼). Each run begins with a rough one in PBEsol, which in a charged cell gives a BRMIX warning, as it starts from neutral atoms. Every run is a single point at a structure that r²SCAN relaxed in our DFT code, in a cell that a learned potential had quenched. A defect's structure is a minimum from a search about one site. It needn't be the lowest there, nor its charge the stable one. The cell has one defect for about 100 O, and a uniform background cancels any charge. Its O are matched to the perfect film's by the least movement, which also names any vacant site, and a distance from the defect is from the nearest of that site and its H. r²SCAN and LAK are meta-GGAs, and HSE06 is a screened hybrid. A quadrupole coupling, as NMR sees it, is C_Q = eQV_zz/h, where V_zz is the largest principal value in size of the electric field gradient at the nucleus, with the atoms at rest and no spin. η is that tensor's asymmetry, from 0 to 1, and near 1 the sign of C_Q means little. Q is 2.85783 for ²H, −25.58 for ¹⁷O, 772 for ¹¹⁵In, 107 for ⁷¹Ga and 122 for ⁶⁷Zn, in mb (Pyykkö, Mol. Phys. 116, 1328, 2018), the last good to 8%. The cores are frozen, so their polarisation is left out. The atoms described are any H, any hydroxyl's O, the nearest metal to any H on metal and, where electrons are trapped, the nearby metal or pair of metals whose spheres gain most s electrons in r²SCAN. Beside an H, those must also match the metals that hold the electrons in our DFT code. If that leaves no O or no metal, the most changed one is added, which is that within 4 Å whose 1s level the defect moves most, up or down. In, Ga and Zn count as bonded to O within 2.65, 2.35 and 2.5 Å, and to H within 2.45, 2.2 and 2.25, and H to O within 1.3.", "film's_making": "The film is modelled by 7 cubic, periodic and stoichiometric cells of 168 atoms, with no surface and no hydrogen of their own. A learned potential cooled each from a melt, at 10 K/ps from 1,900 to 700 K, at no pressure. 1 more of this film's cells was dropped for beginning to crystallise. r²SCAN relaxed the cells to zero pressure, though a cube keeps a shear stress of about 1 GPa, and aged them: it put a vacancy (neutral, and +2) or a proton at each O, or a hydride beside each metal atom, relaxed, undid that and relaxed again, and kept any form that was over 0.04 eV lower with no O–O or metal–metal bond. A wider search can still find lower ones. A sputtered or ALD film isn't made so, and its structure may differ.", "known_errors": "Against PySCF's r²SCAN with all electrons in 11 small molecules, the gradients at In, Ga and Zn were on average 10 to 12% too small with the usual potentials, and 2 to 4% with semicore ones, which free the next s and p shells. With either they were about 4% too small at O, and 3% too large at H. In four cells of amorphous InGaZnO₄, semicore potentials raised In's by 10%, Ga's by 9% and Zn's by 4%. No value here is corrected for that. In five defects' cells with the usual potentials, a cutoff of 600 eV or four k-points moved an element's in r²SCAN by under 1% on average. No larger cell was tried, and no second code has repeated a film.", "lab_check": "Against seven measured couplings of Zn, Ga and O in crystalline oxides and hydroxides, r²SCAN's median miss was 20%, which misses our bar of 15%, LAK's 20% and HSE06's 18%. r²SCAN's were 20 to 26% too small at three Ga, 43% at the one Zn, and up to 17% too large at three O. With semicore potentials, which we tried afterwards, its median miss was 18%. We found none at In or H, or in a film.", "series": "Quadrupole couplings: oxygen vacancies in amorphous In–Ga–Zn oxide (In:Ga:Zn = 3:1:2)", "cell": {"name": "cell 1, site 154", "atoms_with_no_defect": "In36 Ga12 Zn24 O96", "side_Å": 12.97, "film's_density_g/cm³": 6.19}, "charge": "0", "metals_about_the_vacant_site_in_the_perfect_film": "InGaZn2", "atoms_within_4_Å_of_the_defect_or_described_below,_by_their_numbers_in_this_cell,_xyz_in_Å": "the vacant site: 0.00 0.00 0.00; Ga 41: 0.66 0.86 1.33; Zn 52: -1.35 -0.92 0.83; Zn 68: -1.30 1.34 -0.49; In 17: 1.31 -0.79 -2.13; O 161: 1.92 2.08 0.58; O 89: 1.35 1.39 -2.16; O 96: 2.86 -0.36 -0.68; O 76: -0.66 -2.71 1.01; O 83: -2.53 -1.49 -0.84; O 144: 1.86 -0.10 2.42; O 74: -0.27 1.85 2.57; O 110: 1.05 -2.74 -1.27; O 105: -1.83 1.30 -2.31; Ga 47: 2.74 1.48 -0.93; O 128: -0.79 3.28 -0.18; O 112: -0.58 -1.44 -3.02; O 160: -2.61 -0.20 2.25; In 10: -1.13 -2.99 -1.47; Zn 54: 1.17 -3.35 0.58; In 5: 3.34 -1.16 1.33; O 109: -3.31 1.89 -0.06; In 4: -2.49 -0.48 -3.07", "about_this_form": ["The perfect film here is a lower form of the cell, to which the search for this defect led."], "nuclei": [{"nucleus": "¹⁷O of atom 96", "is": "the most changed O within 4 Å", "neighbours_(and_how_many_O_each_metal_has)": "Ga at 1.87 Å (4 O), In at 2.17 Å (5 O), In at 2.21 Å (6 O)", "from_the_defect_Å": 2.96, "in_the_perfect_film": "Ga at 1.84 Å (4 O), Zn at 1.96 Å (4 O), In at 2.16 Å (6 O)", "moved_from_there_Å": 0.46, "in_the_perfect_film_in_r²SCAN": {"C_Q_MHz": 4.46, "η": 0.14}, "C_Q_MHz": {"r²SCAN": 3.83, "LAK": 3.61, "HSE06": 4.04}, "η": {"r²SCAN": 0.39, "LAK": 0.39, "HSE06": 0.4}}, {"nucleus": "⁷¹Ga of atom 41", "is": "a metal with a share of the trapped electrons", "neighbours": "O at 1.85, 1.88 and 1.91 Å; nearest metal Zn at 2.72 Å", "from_the_defect_Å": 1.71, "in_the_perfect_film": "O at 1.85, 1.85, 1.87 and 1.89 Å; nearest metal Ga at 3.13 Å", "moved_from_there_Å": 0.43, "s_electrons_gained_in_r²SCAN": 0.07, "in_the_perfect_film_in_r²SCAN": {"C_Q_MHz": -9.1, "η": 0.96}, "C_Q_MHz": {"r²SCAN": 10.8, "LAK": 11.4, "HSE06": 11.4}, "η": {"r²SCAN": 0.46, "LAK": 0.5, "HSE06": 0.44}}], "other_atoms_within_4_Å": {"columns": "the atom (and its neighbours), its distance from the defect in Å, C_Q in MHz in the perfect film in r²SCAN, the same here in r²SCAN, LAK and HSE06, and η here in r²SCAN", "rows": ["Zn 52 (3 O, was 4 O) 1.83 -15.5 -18.0 -18.2 -18.8 0.32", "Zn 68 (3 O, was 4 O) 1.93 21.5 -18.1 -18.6 -18.9 0.77", "In 17 (5 O, was 6 O) 2.63 -168 214 211 226 0.21", "O 161 (InGa2) 2.89 5.93 5.95 5.57 6.16 0.45", "O 89 (InGa2) 2.91 4.74 4.86 4.59 5.07 0.71", "O 76 (In2Zn2, was InZn2) 2.97 3.95 3.87 3.65 4.05 0.93", "O 83 (In2GaZn) 3.05 3.34 3.49 3.32 3.57 0.88", "O 144 (In3Ga) 3.06 -3.19 3.09 2.91 3.25 0.74", "O 74 (InGaZn) 3.18 5.27 4.43 4.15 4.67 0.53", "O 110 (In2Zn2) 3.20 -1.65 -1.75 -1.63 -1.82 0.80", "O 105 (In2Zn) 3.22 4.36 4.55 4.20 4.78 0.24", "Ga 47 (4 O) 3.25 7.3 -11.1 -11.2 -11.6 0.71", "O 128 (InGaZn2) 3.38 -2.74 -2.70 -2.68 -2.73 0.39", "O 112 (In3Zn) 3.39 -2.21 -2.46 -2.29 -2.64 0.88", "O 160 (In2Zn2) 3.45 1.55 1.47 1.34 1.58 0.53", "In 10 (6 O) 3.52 280 279 277 292 0.38", "Zn 54 (4 O) 3.60 -17.6 -18.5 -18.6 -19.4 0.51", "In 5 (6 O, was 5 O) 3.78 -295 264 262 276 0.68", "O 109 (InZn3) 3.81 1.91 2.07 1.87 2.20 0.75", "In 4 (6 O) 3.98 297 281 281 294 0.81"]}, "run_times": ["r²SCAN ground state, with core levels and field gradients, in VASP, 2 runs (167 to 168 atoms): 450 to 926 s each on 16 vCPUs (Intel Xeon).", "LAK ground state, with core levels and field gradients, in VASP (167 atoms): 681 s on 16 vCPUs (AMD EPYC).", "HSE06 ground state, with core levels and field gradients, in VASP (167 atoms): 2,038 s on 16 vCPUs (Intel Xeon)."]}